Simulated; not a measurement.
{"formula": "Ru2TeSe3", "space_group": "Pm", "property": "one free layer's structure and bands, and the energy to peel it off the crystal", "method": {"name": "r²SCAN+rVV10, with HSE06 for the gap that is marked so", "program": "dft", "known_error": "In our tests its exfoliation energies lay within the wide scatter of measurements for three crystals and 35% under the one measurement for a fourth, the gaps of 11 monolayers were on average a fifth narrower than tunnelling spectra give on a substrate (which itself narrows them), and the ionisation energies of three dichalcogenides were within 0.15 eV of the usual values on a substrate, so that with the narrow gaps their affinities came out 0.4 to 0.6 eV too large, while wide-gap BN's ionisation energy was 1.5 eV too small. Those tests were all without HSE06."}, "notes": ["A layer's two faces differ, and the crystal's layers all point one way, so the free layer's energy includes that of the field across it, which the crystal lacks.", "X lies along the layer's a, and Y along its b.", "The layer is polar, so its ionisation energies and affinities are for its lower face and then its upper one, by the heights in its structure.", "The layer's other figures leave out spin–orbit coupling.", "The shortest contact between the crystal's layers is Se–Se.", "The layer was relaxed with about 14 Å of vacuum between its images, keeping its symmetry, and wasn't tested for distortions or unstable vibrations. Its cell is converged to about 0.3% by its stress, with any steps made between relaxations in fixed cells.", "The space group and the ground state are the bulk crystal's, as are the sizes of the errors in the later notes, though their warnings about the method hold for the layer too."], "caution": "Some of these results are doubtful; see the notes after them.", "structure": {"free_layer": {"layer_group_in_its_standard_setting": "pm11", "cell": {"a": 3.596, "b": 5.861, "gamma": 90.0}, "columns": ["element", "x", "y", "height_Å"], "atoms": [["Ru", 0.0, 0.1103, -0.034], ["Ru", 0.5, 0.4959, 0.024], ["Te", 0.0, 0.7148, -1.454], ["Se", 0.5, 0.2153, -1.651], ["Se", 0.5, 0.8928, 1.166], ["Se", 0.0, 0.3974, 1.651]], "relaxed_in": "r²SCAN+rVV10"}, "bulk_crystal": {"cell": {"a": 5.859, "b": 3.636, "c": 5.927, "beta": 92.08}, "sites": [["Ru", "1a", 0, 0, 0], ["Ru", "1b", 0.0018, 0.5, 0.6105], ["Te", "1a", 0.7571, 0, 0.3823], ["Se", "1a", 0.277, 0, 0.7158], ["Se", "1b", 0.1995, 0.5, 0.2253], ["Se", "1b", 0.7261, 0.5, 0.8928]], "relaxed_in": "r²SCAN+rVV10", "starting_structure": "a calculated one from the Open Quantum Materials Database"}}, "values": {"exfoliation_energy_meV_per_Å2": 24.0, "exfoliation_energy_meV_per_atom": 86, "layer_band_gap_eV": 0.71, "layer_gap_is_direct": false, "layer_least_direct_gap_eV": 1.06, "layer_valence_top_at": "a point 0.4 of the way from Γ to X", "layer_conduction_bottom_at": "X", "layer_band_gap_hse06_eV": 1.39, "layer_band_gap_with_spin_orbit_eV": 0.67, "layer_ionisation_energy_eV": [5.05, 5.39], "layer_electron_affinity_eV": [4.34, 4.68], "layer_step_in_vacuum_level_eV": 0.34, "layer_magnetic_order": "none", "layer_thickness_between_outermost_nuclei_Å": 3.3, "layer_strain_when_freed_percent": -1.1, "layer_spacing_in_the_crystal_Å": 5.85, "shortest_contact_between_layers_Å": 3.34}, "ground_state": {"method": "r²SCAN+rVV10", "program": "dft", "energy_above_hull_meV_per_atom": 142, "magnetic_order": "none"}, "notes_on_the_results": {"notes": ["Where the edges lie is less sure than the gap, since other valleys may come close.", "In HSE06, by the DFT code, at the same positions and without spin–orbit coupling or a dipole correction, the layer's gap is 1.39 eV, indirect by 0.25 eV. The crystal's gap in HSE06 is zero.", "In the DFT code's r²SCAN+rVV10, with no dipole correction, the layer's gap is 0.67 eV with spin–orbit coupling and 0.71 eV without.", "The remaining notes are on the crystal's structure and ground state.", "Spin–orbit coupling takes the ground state's density of states at the Fermi level from 0.15 to 0.11 per eV per atom."]}, "run_times": {"this_property": ["r²SCAN+rVV10 single point, 10 runs (6 atoms, 1,800 k-points): 22 to 44 s each on 16 vCPUs (AMD EPYC), summing to 5.3 min.", "r²SCAN+rVV10 single point, 3 runs (6 atoms): from 12 s (30 k-points) to 27 s (150 k-points, cell with vacuum) on 4 vCPUs (AMD EPYC), summing to 53 s.", "r²SCAN+rVV10 relaxation in a fixed cell, 4 runs (6 atoms, 150 k-points, cell with vacuum): from 15 s (6 steps) to 18 s (7 steps) on 16 vCPUs (AMD EPYC), summing to 66 s.", "r²SCAN+rVV10 single point with band energies, 2 runs (6 atoms, 54 k-points, bands at 116 k-points, cell with vacuum): 13 to 14 s each on 16 vCPUs (AMD EPYC).", "r²SCAN+rVV10 single point with band energies, 2 runs (6 atoms, 54 k-points, bands at 47 k-points, cell with vacuum): 30 to 31 s each on 4 vCPUs (AMD EPYC).", "HSE06 single point with band energies (6 atoms, 70 k-points, bands at 8 k-points): 35 s on 32 vCPUs (AMD EPYC).", "HSE06 single point with band energies (6 atoms, 128 k-points, bands at 3 k-points): 30 s on 16 vCPUs (AMD EPYC).", "HSE06 single point (6 atoms, 128 k-points): 19 s on 16 vCPUs (AMD EPYC).", "r²SCAN+rVV10+SOC single point with band energies (6 atoms, 30 k-points, bands at 16 k-points): 14 s on 16 vCPUs (AMD EPYC).", "Together these used 2.5 vCPU-hours."]}}